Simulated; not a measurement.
{"step": "CH3N(C)CH2C(CH2)O* → CH3N(C)CH2C(CH)O* + H*", "face": "Ni(111)", "about": "Part of a network of reactions for the thermal atomic layer deposition of Ni on itself. The slab was cut from the crystal at rev-vdW-DF2's lattice (a = 3.497 Å), and is 6.1 Å thick, with its lowest 50% of atoms held. It's a magnet in rev-vdW-DF2, with up to 0.7 μB on an atom, and the learned potentials that proposed its structures take no spin. In rev-vdW-DF2's tests of this slab with Cl, CO and an adatom, a finer k-mesh than the energies' moved an energy of adsorption by up to 0.01 eV (0.8%), a wider cell (where the site was the same) by 0.007 eV (0.4%), and more held layers by 0.01 eV (0.6%), where the percentages are of those energies' mean size. r²SCAN+rVV10 makes the clean slab a stronger magnet than rev-vdW-DF2 does (0.81 μB an atom against 0.65), and can stand apart on it: counted from CH₄ and H₂, it puts a C atom 0.48 eV higher, against at most 0.13 on the pure metals without spin.", "method": "Plane-wave PAW DFT in our DFT code. rev-vdW-DF2 made the structures and vibrations, from starts that learned potentials proposed, and r²SCAN+rVV10, optB88-vdW and RPBE are single points on those structures. optB88-vdW is close kin to rev-vdW-DF2, so their agreement shows little, and RPBE has no dispersion, so it binds large fragments too weakly. A star marks what is adsorbed. Each fragment is alone in its cell on a clean face, where a film that grows is crowded and rough. Energies are electronic, with no zero-point energy unless they say so. The slab is Ni64, with its lowest 32 atoms held, in a cell of 0.85 nm² by 22.5 Å, with a dipole correction. Its k-mesh is 2×2 shifted for structures and 3×3 shifted for energies, which are extrapolated from a Gaussian smearing of 0.2 eV. Each energy had a search for lower electronic states. rev-vdW-DF2's also tested for a magnet, and the other methods have spin only where it found one. Wavenumbers are with the slab held still, so by the reduced mass the stretch of a bond to one of its atoms is too low, by up to about half where that atom is much the lighter. Reactants and products are each at their lowest found, and apart, from runs that aren't among those timed here. Atoms count as bonded within 1.22 times the sum of their covalent radii plus 0.1 Å, and hollows of different stacking aren't told apart.", "search": "The learned potential PET-MAD began 18 scans and 40 guesses with the bonds half made, and refined the lowest, which it also tried at 24 other places. Another learned potential climbed from 32 copies of the lowest tops. DFT tried 4 of the lowest paths, and a lower one may exist. Moves between sites and conformers are taken to be faster than the step. One calculator jumped between all these structures, which is the likely cause of any warning on its trajectory's energy.", "known_errors": ["Against 15 barriers of small molecules on Ru, Rh, Ir and NiAl, derived from measurements (three are those of functionals that match molecular beams, one of them RPBE), the mean absolute error was 0.41 eV (46% of the mean size) in rev-vdW-DF2, 0.50 (55%) in r²SCAN+rVV10, 0.35 (39%) in optB88-vdW and 0.16 (18%) in RPBE. On average rev-vdW-DF2 put the 7 from the gas 0.56 eV (77%) too low, the 5 splittings on the surface 0.29 eV (31%) too low and the 3 recombinations 0.28 eV (22%) too high. In rev-vdW-DF2, 29 differences between them of over 0.2 eV (0.87 on average) were 58% off, and 86% had the right sign. So rev-vdW-DF2 missed our pass mark (0.2 eV and 25%, with differences under 50% off and 85% right in sign). RPBE met it. Trends between faces are barely tested. No measured case had a halogen, a precursor or a large ligand, or was on Mo or a silicide.", "A random 162 steps were searched again on PET-MAD alone, about three times as hard and from another seed. In rev-vdW-DF2 its top was over 0.1 eV lower (about 14% of a typical barrier) in 24, and that much higher in 11. Only 10 of the lower ones were converged saddles that lead to the products, and those were at most 0.5 eV lower.", "As a test of the program alone, VASP made r²SCAN+rVV10 single points on the same structures for 1099 steps of smaller fragments without spin. Its barriers differed from our DFT code's by a mean 0.004 eV (0.6% of their mean size), and by at most 0.03."], "outcome": "The top is a saddle that was converged on DFT's forces, with a negative curvature along its mode. DFT relaxations from its two sides gave the structures before and after it. Those could stop at 0.05 eV/Å, so either may be a shelf and no true minimum.", "top_above_the_reactants_eV": {"rev-vdW-DF2": 0.62, "r²SCAN+rVV10": 0.71, "optB88-vdW": 0.67, "RPBE": 0.71, "range": "0.09 eV, 13% of their mean size (0.09 eV without RPBE)"}, "reaction_energy_eV": {"rev-vdW-DF2": 0.03, "r²SCAN+rVV10": 0.13, "optB88-vdW": 0.08, "RPBE": 0.12, "range": "0.10 eV, of values near zero (0.10 eV without RPBE)", "signs": "too near zero to tell"}, "rates": {"about": "By transition-state theory, at kT/h over the highest in free energy of the top and the two sides, with no tunnelling, diffusion or count of equivalent paths. Where two fragments meet, a constant is per site, and is to be multiplied by both coverages. The adsorbate's atoms vibrate harmonically on a rigid slab, with imaginary modes and those under 50 cm⁻¹ raised to that, which understates the entropy of what is loosely bound.", "°C": [200, 300, 400], "forward": {"rev-vdW-DF2_zero_point_change_to_the_top_eV": -0.15, "rev-vdW-DF2_prefactor_over_the_top_at_300_°C_per_s": "7.0e+12", "log10_rate_constant_per_s": {"rev-vdW-DF2": [7.8, 8.7, 9.4], "r²SCAN+rVV10": [6.8, 7.9, 8.7], "optB88-vdW": [7.2, 8.2, 9.0], "RPBE": [6.8, 7.9, 8.7], "range": [1.0, 0.8, 0.7], "range_without_RPBE": [1.0, 0.8, 0.7]}}, "backward": {"rev-vdW-DF2_zero_point_change_to_the_top_eV": -0.02, "rev-vdW-DF2_prefactor_over_the_top_at_300_°C_per_s": "1.7e+13", "log10_rate_constant_per_s": {"rev-vdW-DF2": [7.2, 8.3, 9.1], "r²SCAN+rVV10": [7.2, 8.3, 9.1], "optB88-vdW": [7.1, 8.3, 9.1], "RPBE": [7.2, 8.3, 9.1], "range": [0.1, 0.0, 0.0], "range_without_RPBE": [0.1, 0.0, 0.0]}}}, "in_rev-vdW-DF2": {"apart": {"CH3N(C)CH2C(CH2)O*": "C to 3 Ni; C to 1 Ni; C to 2 Ni; O to 1 Ni", "CH3N(C)CH2C(CH)O*": "C to 3 Ni (×2); C to 1 Ni; O to 1 Ni", "H*": "H to 3 Ni"}, "along_the_path": {"before": {"eV_against_the_top_on_the_structures_mesh": -0.61, "parting_C11–H13_Å": 1.13, "bonded": "C to 3 Ni; C to 1 Ni; C to 2 Ni; O to 1 Ni"}, "top": {"eV_against_the_top_on_the_structures_mesh": 0.0, "parting_C11–H13_Å": 1.77, "bonded": "C to 3 Ni (×2); C to 1 Ni; H to 1 Ni; O to 1 Ni"}, "after": {"eV_against_the_top_on_the_structures_mesh": -0.57, "parting_C11–H13_Å": 2.93, "bonded": "C to 3 Ni (×2); C to 1 Ni; H to 3 Ni; O to 1 Ni"}}, "at_the_top": {"bonds_to_the_slab_Å": {"C1–Ni(s)": [1.83, 1.87, 1.92], "C10–Ni(s)": [2.09], "C11–Ni(s)": [1.92, 1.98, 2.22], "H13–Ni(s)": [1.49], "O14–Ni(s)": [1.92]}, "own_bonds_Å": {"C1–N2": 1.34, "N2–C3": 1.47, "N2–C7": 1.48, "C7–C10": 1.54, "C10–C11": 1.45, "C10–O14": 1.31}, "bader_charge_e": -0.9, "bader_charges_e": {"C1": 0.1, "N2": -1.07, "C3": 0.33, "C7": 0.33, "C10": 0.62, "C11": -0.33, "O14": -1.06}, "work_function_eV": {"clean": 5.33, "with_it": 4.02}, "d_band_centre_of_the_bonded_atoms_when_clean_eV": -1.46, "moment_of_the_cell_μB": {"clean": 41.45, "with_it": 38.92}, "largest_move_of_a_slab_atom_Å": 0.18, "wavenumbers_cm-1": "779i 74 117 128 161 199 261 265 281 307 328 385 420 460 496 571 604 662 745 827 859 931 1000 1050 1085 1134 1173 1211 1234 1314 1352 1394 1426 1429 1458 1860 2863 2925 2939 2990 2993 3040", "structure_Å": "C1 0.00 0.00 1.27; N2 -0.22 0.41 2.53; C3 -1.06 -0.38 3.43; H4 -0.60 -0.42 4.43; H5 -1.15 -1.39 3.03; H6 -2.06 0.08 3.51; C7 0.04 1.82 2.88; H8 1.11 2.04 2.80; H9 -0.28 1.96 3.93; C10 -0.78 2.76 1.98; C11 -0.27 4.03 1.49; H12 0.54 4.49 2.10; H13 -1.57 5.22 1.56; O14 -2.04 2.43 1.87; Ni(s) -0.07 -1.52 0.18; Ni(s) -1.33 0.56 -0.01; Ni(s) 1.21 0.61 0.03; Ni(s) -0.03 2.72 0.03; Ni(s) -1.30 4.91 0.13; Ni(s) 1.20 4.86 0.04; Ni(s) -2.60 2.71 0.06"}}, "run_times": ["a search for a fragment's poses with the learned potential PET-MAD (78 atoms): 786 s on 16 vCPUs (Intel Xeon).", "a search for a step's saddles with the learned potential PET-MAD (78 atoms): 1,250 s on 16 vCPUs (AMD EPYC).", "rev-vdW-DF2 search for a saddle and its ends in our DFT code, with the learned potential PET-MAD choosing the steps, 2 runs (78 atoms): 1,316 to 1,433 s each on 16 vCPUs (Intel Xeon).", "rev-vdW-DF2 relaxation of a slab in our DFT code (64 atoms): 78 s on 16 vCPUs (AMD EPYC).", "rev-vdW-DF2 single point on a slab in our DFT code, with a search for lower electronic states, 3 runs (64 to 78 atoms): 145 to 205 s each on 16 vCPUs (AMD EPYC, Intel Xeon).", "r²SCAN+rVV10 single point on a slab in our DFT code, with a search for lower electronic states, 2 runs (64 to 78 atoms): 457 to 550 s each on 16 vCPUs (Intel Xeon).", "optB88-vdW single point on a slab in our DFT code, with a search for lower electronic states, 2 runs (64 to 78 atoms): 158 to 236 s each on 16 vCPUs (AMD EPYC).", "RPBE single point on a slab in our DFT code, with a search for lower electronic states, 2 runs (64 to 78 atoms): 162 to 316 s each on 16 vCPUs (AMD EPYC, Intel Xeon).", "searches for saddles and their ends with a learned potential, and not DFT (78 atoms): 17 s on one shared H100.", "rev-vdW-DF2 force constants of an adsorbate by finite differences in our DFT code, 3 runs (78 atoms): 1,133 to 1,222 s each on 16 vCPUs (Intel Xeon)."]}